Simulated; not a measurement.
{"material": "amorphous Si₃₉Te₆₁", "family": "selector and phase-change alloys", "design": {"base": "Te", "second": "Si", "second_percent": 39, "third": null, "third_percent": 0, "fourth": null, "fourth_percent": 0}, "nominal_atomic_percent": {"Si": 39.0, "Te": 61.0}, "method": "One cell of this glass, which learned potentials quenched from the melt and DFT then relaxed. One cell's values scatter about the glass's. The melts were cooled under a load, which was chosen to bring six trial glasses near their measured densities. So fast a quench leaves more disorder than a real glass has, and the composition may really crystallise or unmix. VASP then calculated the cells in r²SCAN+rVV10 at one k-point, without spin. A cell counts as relaxed if no force is over 0.15 eV/Å. A learned potential proposes how the ions follow a strain or a field, and directions in which it slides are pinned. That can leave one cell's modulus a fifth too high. The moduli are Voigt's averages, an upper bound. Neighbours are counted within 0.4 Å of the sum of their covalent radii but not across four-membered rings, and their means are over the atoms. The mean bond length averages each kind of bond's median. The formation energy is from the elements' crystals and molecules, whose runs had their own cutoff and k-meshes, with no correction. The electrons' responses are plain r²SCAN's. The spectrum is of independent electrons on a finer mesh, with the empty bands raised by HSE06's shift. Tauc's line is fitted where α is 100,000 to 400,000 per cm. The index is at 1550 nm, from that spectrum alone. The index leaves out the defects' absorption, below the Tauc gap or under 0.25 eV in r²SCAN. A nearly gapless cell's index can be a fifth from the others'.", "check_against_measurements": {"summary": "Against measurements on chalcogenide films and glasses, this method's mean error, and its root-mean-square error in a change, were: density 3% low and 4% (32 cases, and 1 with no value); Young's modulus 14% low and 20% (32 cases); index 7% high and 11% (18 cases); dielectric constant κ 4% high and 24% (8 cases, and 2 with no value); Tauc gap 22% low and 29% (27 cases). Over amorphous materials of all sorts, they were 1% high and 2% for 50 bond lengths, and 1% high and 13% for 53 coordination numbers. Between like materials the Tauc gap did no better than predicting no change. There were too few cases to judge dielectric constant κ. No formation energy or thermal conductivity was compared.", "properties": {"density": {"bar": "met", "least_change_taken_as_resolved": "10%"}, "Young's modulus": {"bar": "missed, with an error in a change of 20%, against a bar of 13% and 44% for predicting no change", "least_change_taken_as_resolved": "22%"}, "refractive index": {"bar": "missed, with an error in a change of 11%, against a bar of 3.5% and 22% for predicting no change", "least_change_taken_as_resolved": "13%"}, "mean bond length": {"bar": "missed, with an error in a change of 2.7% among films, against a bar of 2% and 22% for predicting no change", "least_change_taken_as_resolved": "4%"}, "mean coordination number": {"bar": "missed, with an error in a change of 13% (15% among films), against a bar of 10% and 69% for predicting no change", "least_change_taken_as_resolved": "17%"}}, "failed": {"Tauc gap, between like materials": "an error in a change of 29%, against a bar of 9% and 24% for predicting no change"}}, "atoms_in_the_cell": {"Si": 39, "Te": 61}, "density_g_per_cm3": 4.354, "youngs_modulus_gpa": 24.476, "mean_coordination": 2.78, "mean_bond_length_angstrom": 2.518, "formation_energy_ev_per_atom": 0.039, "bulk_modulus_gpa": 17.155, "shear_modulus_gpa": 9.696, "failures": [], "structure_from_the_learned_potential": {"cubic_cell_side_angstrom": 14.958, "positions_angstrom": {"Si": [[4.278, 14.936, 0.993], [2.485, 14.219, 4.303], [14.293, 4.473, 0.365], [5.316, 9.044, 7.515], [10.986, 4.605, 13.565], [6.832, 0.494, 13.255], [9.893, 7.841, 1.82], [13.763, 13.366, 3.562], [5.667, 9.473, 14.846], [0.192, 6.35, 4.192], [6.124, 2.13, 6.727], [12.898, 7.02, 7.118], [6.891, 13.038, 7.221], [4.926, 12.756, 1.629], [4.69, 8.196, 11.401], [0.116, 13.734, 10.646], [11.807, 7.355, 10.697], [12.336, 11.003, 11.194], [9.857, 1.853, 1.513], [3.757, 9.907, 8.992], [4.887, 11.704, 14.44], [5.469, 3.563, 14.547], [12.929, 6.039, 3.426], [12.687, 4.173, 2.062], [6.656, 7.312, 8.433], [9.166, 0.714, 12.965], [2.63, 12.12, 13.748], [2.266, 4.506, 1.747], [3.31, 13.531, 8.191], [11.056, 1.197, 3.465], [10.514, 8.639, 9.219], [9.677, 0.856, 7.391], [3.714, 14.679, 6.206], [6.001, 1.402, 0.274], [5.36, 5.773, 7.178], [7.538, 10.119, 2.244], [11.677, 1.036, 10.743], [10.578, 4.069, 0.947], [14.393, 11.469, 1.246]], "Te": [[1.172, 2.768, 0.26], [7.554, 4.549, 13.725], [12.149, 10.813, 0.273], [0.251, 3.18, 7.097], [4.178, 7.541, 5.8], [12.763, 5.524, 9.228], [7.349, 12.634, 2.447], [12.196, 9.407, 7.518], [2.158, 11.349, 7.7], [7.463, 1.688, 2.327], [9.27, 9.242, 3.835], [5.342, 10.582, 10.846], [6.621, 6.677, 10.865], [14.619, 13.98, 1.288], [8.365, 9.216, 14.932], [13.642, 8.863, 11.552], [13.261, 12.507, 9.334], [9.397, 13.274, 7.303], [5.628, 1.722, 11.351], [4.296, 7.644, 13.826], [11.976, 1.474, 8.277], [3.606, 2.085, 7.063], [4.172, 4.642, 9.128], [11.281, 13.676, 3.902], [13.392, 2.128, 3.38], [3.686, 3.066, 12.806], [1.403, 10.321, 0.135], [1.387, 11.724, 11.561], [2.666, 14.621, 13.972], [9.993, 2.882, 11.831], [1.073, 6.454, 0.499], [3.178, 11.988, 3.332], [3.344, 1.233, 2.963], [9.008, 7.409, 7.602], [11.467, 5.788, 5.425], [10.131, 6.763, 12.55], [9.853, 10.547, 10.706], [9.585, 2.21, 5.26], [1.561, 4.232, 4.206], [2.506, 8.058, 10.132], [9.023, 5.527, 2.325], [9.842, 14.26, 10.988], [1.37, 4.783, 8.936], [5.263, 9.034, 2.35], [1.297, 8.109, 2.771], [6.515, 10.808, 6.086], [5.598, 13.607, 9.302], [10.622, 0.062, 14.882], [0.291, 7.576, 6.363], [0.21, 14.441, 5.402], [13.963, 0.79, 11.88], [14.134, 10.875, 3.686], [12.515, 12.561, 13.16], [4.732, 4.849, 1.644], [7.802, 2.023, 8.641], [1.741, 0.217, 9.344], [13.442, 4.519, 12.98], [6.834, 12.898, 13.215], [6.478, 4.288, 5.435], [6.178, 14.77, 5.399], [12.427, 7.705, 1.544]]}}, "structure_relaxed_by_dft": {"cubic_cell_side_angstrom": 15.016, "positions_angstrom": {"Si": [[4.307, 0.011, 0.965], [2.505, 14.291, 4.263], [14.396, 4.527, 0.459], [5.39, 9.117, 7.497], [11.072, 4.542, 13.705], [6.829, 0.442, 13.336], [10.032, 7.875, 1.551], [13.803, 13.42, 3.572], [5.518, 9.592, 14.819], [0.242, 6.359, 4.262], [6.122, 2.136, 6.86], [12.977, 7.004, 7.169], [6.868, 13.101, 7.268], [4.932, 12.836, 1.566], [4.685, 8.258, 11.4], [0.089, 13.745, 10.651], [11.872, 7.319, 10.784], [12.402, 10.992, 11.236], [9.95, 1.851, 1.557], [3.816, 9.984, 8.944], [4.797, 11.813, 14.445], [5.582, 3.553, 14.631], [13.043, 6.093, 3.483], [12.772, 4.234, 2.121], [6.659, 7.355, 8.492], [9.161, 0.683, 13.073], [2.559, 12.285, 13.814], [2.418, 4.604, 1.83], [3.277, 13.601, 8.161], [11.146, 1.241, 3.536], [10.543, 8.612, 9.328], [9.707, 0.875, 7.426], [3.714, 14.756, 6.188], [6.085, 1.398, 0.298], [5.369, 5.801, 7.235], [7.529, 10.068, 2.071], [11.659, 1.0, 10.829], [10.668, 4.067, 1.028], [14.319, 11.479, 1.212]], "Te": [[1.257, 2.857, 0.382], [7.674, 4.556, 13.783], [12.087, 10.777, 0.229], [0.235, 3.354, 7.041], [4.285, 7.576, 5.788], [12.85, 5.518, 9.294], [7.36, 12.606, 2.32], [12.237, 9.364, 7.618], [2.182, 11.392, 7.653], [7.553, 1.634, 2.355], [9.315, 9.251, 3.631], [5.361, 10.646, 10.846], [6.684, 6.794, 10.941], [14.529, 14.006, 1.248], [8.077, 9.107, 14.765], [13.69, 8.855, 11.643], [13.363, 12.442, 9.346], [9.367, 13.355, 7.376], [5.688, 1.752, 11.451], [4.099, 7.784, 13.79], [12.016, 1.362, 8.348], [3.589, 2.081, 7.194], [4.156, 4.601, 9.142], [11.346, 13.79, 4.026], [13.487, 2.168, 3.402], [3.766, 3.166, 12.905], [1.313, 10.423, 0.091], [1.484, 11.813, 11.567], [2.669, 14.788, 13.999], [9.957, 2.874, 11.969], [1.147, 6.495, 0.558], [3.207, 12.066, 3.285], [3.405, 1.254, 2.96], [9.02, 7.453, 7.676], [11.51, 5.876, 5.429], [10.241, 6.697, 12.675], [9.911, 10.591, 10.735], [9.643, 2.264, 5.318], [1.688, 4.292, 4.321], [2.597, 8.06, 9.972], [9.196, 5.571, 2.382], [9.824, 14.29, 11.09], [1.316, 4.758, 9.065], [5.166, 9.154, 2.275], [1.296, 8.157, 2.812], [6.637, 10.868, 6.082], [5.538, 13.69, 9.34], [10.655, 0.042, 14.979], [0.293, 7.616, 6.421], [0.216, 14.51, 5.358], [13.983, 0.701, 11.925], [14.148, 10.934, 3.699], [12.589, 12.542, 13.214], [4.896, 4.888, 1.649], [7.86, 2.032, 8.739], [1.635, 0.203, 9.3], [13.535, 4.359, 13.135], [6.826, 12.924, 13.255], [6.431, 4.279, 5.499], [6.18, 14.869, 5.45], [12.614, 7.738, 1.611]]}}, "run_times": ["melt and quench on a learned NEP in LAMMPS, and an anneal on PET-MAD-S 1.6, 6 runs (100 atoms): 604 to 713 s each on 4 vCPUs (AMD EPYC).", "r²SCAN+rVV10 relaxation in VASP, 6 runs (100 atoms): 422 to 816 s each on 16 vCPUs (AMD EPYC, Intel Xeon).", "r²SCAN response to a field in VASP, 4 runs (100 atoms): 1,151 to 1,958 s each on 16 vCPUs (AMD EPYC, Intel Xeon).", "r²SCAN+rVV10 force constants in VASP, 4 runs (100 atoms): 496 to 1,152 s each on 16 vCPUs (AMD EPYC, Intel Xeon).", "r²SCAN+rVV10 elastic constants in VASP, 6 runs (100 atoms): 764 to 1,088 s each on 16 vCPUs (AMD EPYC, Intel Xeon).", "HSE06 levels in VASP, 4 runs (100 atoms): 130 to 234 s each on 16 vCPUs (AMD EPYC, Intel Xeon).", "r²SCAN optical spectrum in VASP, 4 runs (100 atoms): 434 to 732 s each on 16 vCPUs (AMD EPYC, Intel Xeon)."]}